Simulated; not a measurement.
{"formula": "InSe", "space_group": "P-6m2", "property": "vacancy", "of": {"defect": "Se vacancy", "site": ["Se", "2g", 0, 0, 0.342], "charge": 0}, "method": {"name": "r²SCAN+rVV10 supercell, relaxed in a fixed cell", "program": "dft", "known_error": "In 25 pure metals the vacancy's energy was 0.3 eV from the measured one on average and up to 1.1 eV off, and five vacancies other than O's in compounds with a gap were 0.2 to 1.1 eV too low; no alloy or metallic compound was checked, and of magnetic compounds only two oxides, whose O vacancies were 0.3 and 0.9 eV too high."}, "notes": ["It is in a supercell of 72 atoms that repeats every 12.1 Å.", "In the compound the chemical potential of Se is at most its element's, and wherever it is lower, the vacancy costs less by as much.", "Only the neutral defect was calculated, though in a crystal with a gap a charged one may cost less.", "An element's sites are numbered in the order in which the structure lists them."], "caution": "The crystal's structure or ground state is in some doubt; see the notes after the results.", "structure": {"cell": {"a": 4.019, "c": 16.836}, "sites": [["In", "2g", 0, 0, 0.0827], ["In", "2h", "1/3", "2/3", 0.4173], ["Se", "2g", 0, 0, 0.342], ["Se", "2i", "2/3", "1/3", 0.158]], "relaxed_in": "r²SCAN+rVV10", "starting_structure": "a calculated one from the Materials Project"}, "values": {"formation_energy_with_its_atom_put_in_its_element_eV": 2.64, "the_same_with_no_atom_moved_eV": 3.05, "element_as": "trigonal Se (space group P3_121)", "change_of_net_moment_muB": 0.0}, "ground_state": {"method": "r²SCAN+rVV10", "program": "dft", "energy_above_hull_meV_per_atom": 0, "magnetic_order": "none"}, "notes_on_the_results": {"notes": ["Of the sites that DFT relaxed, the cheapest is Se1.", "Relaxing moves the nearest atoms: 3 In by 0.32 Å inwards on average. The distances that shorten by 0.4 Å or more, to under 3.6 Å, are 3 In–In from 4.02 to 3.42 Å.", "The crystal's gap in r²SCAN+rVV10 is 0.80 eV, and the vacancy leaves no level deep in it, and no free electrons or holes. Its filled levels lie in the valence band or near it, so any electrons that it frees lie that low, which doesn't rule out a deep donor.", "A learned potential (PET-OMat) gave DFT its first guesses, and found no other low minimum by pushing the atoms around this vacancy. From the undistorted crystal, DFT reached the same energy. Also relaxed: Se2, at the same energy (its largest move is In's 0.35 Å and its shortest new contact is In–In at 3.42 Å).", "The remaining notes are on the crystal's structure and ground state.", "At its size, the gap in r²SCAN+rVV10 is typically 20 to 40% too narrow, by our tests, and can be under half the real one."]}, "run_times": {"this_property": ["The learned potential PET-OMat, relaxations of a supercell with a vacancy (71 atoms, 2 defect positions): 44 s on 16 vCPUs (AMD EPYC).", "r²SCAN+rVV10 relaxation in a fixed cell, 5 runs (2×2×2 k-mesh): from 51 s (71 atoms, 6 steps) to 78 s (71 atoms, 5 steps) on 16 vCPUs (AMD EPYC), summing to 5.3 min.", "r²SCAN+rVV10 single point, 12 runs (71 atoms): from 28 s (2×2×2 k-mesh) to 1.7 min (3×3×3 k-mesh) on 16 vCPUs (AMD EPYC), summing to 12 min.", "r²SCAN+rVV10 single point, 2 runs (8 atoms): 9 s (72 k-points) and 13 s (243 k-points) on 4 vCPUs (AMD EPYC).", "Together these used 4.9 vCPU-hours.", "Its runs, timed or not, include those on the perfect crystal, but not any shared ones behind its element's energy."]}}